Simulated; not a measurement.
{"formula": "Ag2ZnGeTe4", "space_group": "I-4", "property": "Bader charges", "method": {"name": "r²SCAN+rVV10, with Bader's analysis of the density", "program": "our DFT code", "known_error": "In our tests on over 100 crystals, our DFT code's and VASP's mean charges of an element differed by 0.01 e in the median, and by about 0.3 e at most, in perchlorates, where our DFT code's match a calculation with all the electrons."}, "notes": ["A Bader charge is not an oxidation state: in a salt it's usually smaller, and in an alloy it also counts how the atoms share the space.", "Our own script averages the atoms' charges, and gives any maximum of the density on a bond between two like atoms of a non-metal or metalloid to those atoms.", "The values leave out spin–orbit coupling.", "The remaining notes are on the crystal's structure and ground state.", "The ground state's two gaps alone don't show whether spin–orbit coupling has inverted the bands.", "r²SCAN+rVV10 puts Cu's and Ag's filled d levels too high, so such a compound's gap is typically 0.6 to 1.1 eV too narrow, and can close.", "With spin–orbit coupling a gap in r²SCAN+rVV10 is usually too narrow, unless the bands are inverted, so it needn't be nearer the real one than the gap without."], "structure": {"cell": {"a": 6.32, "c": 12.007}, "sites": [["Ag", "2a", 0, 0, 0], ["Ag", "2c", 0, 0.5, 0.25], ["Zn", "2b", 0, 0, 0.5], ["Ge", "2d", 0, 0.5, 0.75], ["Te", "8g", 0.2305, 0.2535, 0.6242]], "relaxed_in": "r²SCAN+rVV10", "starting_structure": "a calculated one, made by putting other elements into a structure from the Materials Project or the Crystallography Open Database and relaxing it with the learned potential PET-OMat"}, "values": {"mean_charges_e": {"Ag": 0.14, "Zn": 0.57, "Ge": 0.47, "Te": -0.33}, "mean_basin_volumes_Å3": {"Ag": 25.0, "Zn": 17.0, "Ge": 20.8, "Te": 38.0}}, "ground_state": {"method": "r²SCAN+rVV10", "program": "our DFT code", "energy_above_hull_meV_per_atom": 0, "magnetic_order": "none"}, "run_times": {"this_property": ["Our DFT code, r²SCAN+rVV10 single point with Bader charges (8 atoms, 147 k-points): 43 s on 4 vCPUs (AMD EPYC)."]}}